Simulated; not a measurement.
{"formula": "La4AuO7", "space_group": "C2/m", "property": "lattice thermal conductivity", "of": {"temperature_K": 300}, "method": {"name": "harmonic phonons by finite displacements in r²SCAN", "program": "Our DFT code for the forces and phonopy 4.13 for the interpolation, with our own scripts for the force constants and sums", "known_error": "In our tests of r²SCAN, 11 of 136 crystals with a measured structure had an imaginary mode, and in 7 crystals whose lowest mode was at 20i to 73i cm⁻¹, VASP's lay within 9 cm⁻¹ of it."}, "notes": ["The electrons are smeared by 0.15 eV, which weakens any anomaly that comes from the Fermi surface.", "In a metal an imaginary mode can depend on the functional: in our test on a compound without moments, one of about 70i cm⁻¹ in r²SCAN was a real 75 in PBEsol.", "The k-points can move a metal's low modes far: in our tests a denser mesh raised one by half in one metal, and made a large imaginary one real in another.", "Wavevectors q are in the reciprocal axes of the conventional cell.", "The values leave out spin–orbit coupling."], "caution": "Some of these results are doubtful; see the notes after them.", "structure": {"cell": {"a": 13.228, "b": 4.251, "c": 9.275, "beta": 133.02}, "sites": [["La", "4i", 0.2493, 0, 0.8391], ["La", "4i", 0.4149, 0, 0.6107], ["Au", "2a", 0, 0, 0], ["O", "2b", 0, 0.5, 0], ["O", "4i", 0.0899, 0, 0.8854], ["O", "4i", 0.1994, 0, 0.5481], ["O", "4i", 0.3642, 0, 0.3037]], "relaxed_in": "r²SCAN", "starting_structure": "a calculated one from the Alexandria database"}, "values": {"conductivity_W_per_m_K": null}, "ground_state": {"method": "r²SCAN", "program": "our DFT code", "energy_above_hull_meV_per_atom": 56, "magnetic_order": "none"}, "notes_on_the_results": {"notes": ["No conductivity was calculated, since the Boltzmann equation needs every phonon to be real.", "The imaginary modes weren't calculated again with more k-points, although too few can make one where the bands are steep.", "There are imaginary modes at 2 of the 6 wavevectors that were calculated. The lowest calculated mode is 273i cm⁻¹ at q = (1/2, 1/2, 1/2). It has 98% of its kinetic energy on O, and moves the atoms mostly along b. O moves furthest. So the crystal, as calculated, would distort at 0 K."]}, "run_times": {"this_property": ["Our DFT code, r²SCAN single point, 107 runs: from 17 s (12 atoms, 360 k-points) to 87 s (24 atoms, 180 k-points) on 16 vCPUs, summing to 88 min.", "phonopy, phonon spectrum and thermal properties from given force constants (12 atoms): 2 s on 4 vCPUs (AMD EPYC).", "phonopy, phonon density of states from given force constants (12 atoms): 2 s on 4 vCPUs (AMD EPYC).", "Together these used 23 vCPU-hours."]}}